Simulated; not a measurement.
{"formula": "KLaPo2", "space_group": "R-3m", "property": "orbital make-up of the electronic states", "method": {"name": "r²SCAN+rVV10, with Löwdin's projections of the states", "program": "our DFT code", "known_error": "In our tests on 61 crystals, our DFT code and VASP agreed within 0.05 eV on a centre and 1 point on a share nine times in ten, but another choice of orbitals often changes a share by 10 to 60% of itself, and typically moves a centre by 0.1 eV, or by 0.3 for an early metal's d and 0.7 for a metal's p."}, "notes": ["Our DFT code projects the states on free atoms' orbitals, made orthogonal by Löwdin's method, and our own script averages over energy, so counts and shares are approximate.", "A shell's centre is the mean energy of the middle 80% of its filled states, over all its element's atoms, and its marks are the means around their 10% and 90% points. Its count includes its share of the bonds, so a formally empty shell has one too.", "Energies are from the valence-band top, and states are counted down to −12 eV, or −17 for K 3p, La 5d and Po 6p. A shell may have gaps between its marks, so its centre is a mean and needn't be a level. Weight in a distant band can pull a mark far out, and the centre too.", "The shares of the highest filled and the lowest empty state are means over any states that are degenerate with them. Those within 0.3 eV can differ, since a flatter band nearby can outweigh that state.", "The rest of the states lies in shells that aren't named, such as most elements' outer s, or in no orbital, as between the atoms. Most metals' empty p shells aren't projected on, so their neighbours' counts and shares take in part of that weight.", "The d shell of La is wide enough to take in part of the neighbours' states, so its weight in the filled states can be too high.", "The f shell of La is empty in the free atom, so its count is mixed in from other states, and its weight in the filled states depends much on the projection.", "r²SCAN puts the empty f levels of La too low, so their share of the lowest empty states can be too high.", "These states are calculated without spin–orbit coupling, which would split Po 6p.", "The remaining notes are on the crystal's structure and ground state.", "Nearly all the compounds of Po from which the hull is built are copies of like elements' compounds, so a missing competing phase is likelier than usual.", "Without spin–orbit coupling, the gap in r²SCAN+rVV10 of a compound of Pb, Bi or Po can be far wider than the real one, as it is in PbTe and Bi₂Te₃.", "With spin–orbit coupling a gap in r²SCAN+rVV10 is usually too narrow, so it needn't be nearer the real one than the gap without."], "values": {"filled_shells": {"K 3p": {"electrons_per_atom": 6.0, "centre_eV": -13.76, "lower_mark_eV": -13.8, "upper_mark_eV": -13.7}, "La 5d": {"electrons_per_atom": 1.8, "centre_eV": -1.74, "lower_mark_eV": -7.8, "upper_mark_eV": -0.9}, "La 4f": {"electrons_per_atom": 0.2, "centre_eV": -0.73, "lower_mark_eV": -2.2, "upper_mark_eV": -0.3}, "Po 6p": {"electrons_per_atom": 4.8, "centre_eV": -1.3, "lower_mark_eV": -2.2, "upper_mark_eV": -0.5}}, "shares_within_0.3_eV_of_the_valence_band_top_percent": {"Po 6p": 88, "La 4f": 7, "La 5d": 3, "the rest": 2}, "shares_within_0.3_eV_of_the_conduction_band_bottom_percent": {"La 5d": 75, "Po 6p": 7, "La 4f": 6, "the rest": 13}, "shares_of_the_highest_filled_state_percent": {"Po 6p": 89, "La 4f": 10, "the rest": 1}, "shares_of_the_lowest_empty_state_percent": {"La 5d": 81, "Po 6p": 6, "the rest": 14}}, "structure": {"cell": {"a": 4.772, "c": 24.775}, "sites": [["K", "3a", 0, 0, 0], ["La", "3b", 0, 0, 0.5], ["Po", "6c", 0, 0, 0.241]], "relaxed_in": "r²SCAN+rVV10", "starting_structure": "a guess, made by putting other elements into another crystal's structure, with its cell estimated from like compounds, by learned potentials and a fit to DFT's volumes"}, "ground_state": {"method": "r²SCAN+rVV10", "program": "our DFT code", "energy_above_hull_meV_per_atom": 0, "magnetic_order": "none"}, "notes_on_the_results": {"notes": ["The highest energy at which K 3p holds most of the states is −13.68 eV, and the next band begins 1.60 eV above that."]}, "run_times": {"this_property": ["Our DFT code, r²SCAN+rVV10 single point with density of states (4 atoms, 6×6×6 k-mesh, 14×14×14 k-mesh for the density of states): 10 s on 16 vCPUs (Intel Xeon)."]}}